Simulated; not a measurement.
{"formula": "CsAgMnBr4", "space_group": "P2_1/m", "property": "refractive index and optical absorption", "method": {"name": "r²SCAN+U+rVV10 by independent particles, moved to HSE06's gap, without excitons, local fields, phonons or spin–orbit coupling", "program": "dft", "known_error": "We have no test on magnets, and in our tests on 54 other crystals with direct gaps over 1.2 eV, it missed the refractive index measured below the gap by 3% on average."}, "notes": ["In a magnet one shift for all transitions is crude, and those within an ion's own shell, which colour many such crystals, are missing.", "The onsets share the error of HSE06's gap. We have no test on such magnets, and in our tests on 44 magnetic insulators of 3d metals HSE06 missed the measured gap by 0.7 eV on average.", "The remaining notes are on the crystal's structure and ground state.", "In our tests on five chlorides and bromides, the gap in r²SCAN with a U was up to 1.5 eV too narrow.", "r²SCAN+U+rVV10 can choose the wrong magnetic order, or give one to a crystal that really has none."], "structure": {"cell": {"a": 6.401, "b": 7.516, "c": 10.102, "beta": 112.03}, "sites": [["Cs", "2e", 0.1718, 0.25, 0.4193], ["Ag", "2e", 0.3605, 0.25, 0.9837], ["Mn", "2e", 0.677, 0.25, 0.8146], ["Br", "2e", 0.7823, 0.25, 0.6009], ["Br", "2e", 0.993, 0.25, 0.049], ["Br", "4f", 0.4005, -0.0032, 0.7873]], "relaxed_in": "r²SCAN+U+rVV10 (U = 1.7 eV on Mn)", "starting_structure": "a calculated one from the Alexandria database"}, "values": {"refractive_index_at_long_wavelengths": 1.85, "electronic_permittivity": 3.42, "refractive_index_at_589_nm": 1.89, "refractive_index_at_589_nm_by_polarisation": {"along b": 1.88, "at 37° from a": 1.88, "at 15° from c": 1.91}, "birefringence_at_long_wavelengths": 0.036, "birefringence_at_589_nm": 0.037, "abbe_number": 28, "onset_of_direct_absorption_at_1_per_μm_eV": 4.29, "onset_above_band_gap_eV": 0.46, "onset_of_direct_absorption_at_10_per_μm_eV": 5.02, "direct_absorption_at_589_nm_per_μm": 0, "efficiency_of_an_ideal_solar_cell_0.5_μm_thick_by_direct_absorption_percent": 0.0}, "ground_state": {"method": "r²SCAN+U+rVV10", "program": "dft", "energy_above_hull_meV_per_atom": 66, "magnetic_order": "antiferromagnetic"}, "notes_on_the_results": {"notes": ["Every transition is moved up by 0.75 eV, which makes the least direct gap 3.84 eV, as in HSE06. That is also its band gap, to within 0.02 eV.", "The transition across r²SCAN+U+rVV10's least direct gap, at Γ, is weak: its Kane energy 2|p|²/m is 0.21 eV, as a mean over polarisations. The first transition at that point whose mean Kane energy is 1 eV or more lies 0.40 eV higher.", "Direct absorption that is under 1 per μm, but can still matter in a thick piece, begins at the least direct gap of 3.84 eV.", "Some polarisation reaches 1 per μm at 4.21 eV, and at 4.56 eV all of them do, a spread of 0.35 eV. The first polarisation lies along b and the last nearly perpendicular to the ab plane, 90° apart.", "Up to 11 eV, the mean ε₂, smoothed by 0.1 eV, has peaks of 2.7 at 6.5 eV and 4.5 at 8.4 eV."]}, "run_times": {"this_property": ["HSE06 single point with band energies (14 atoms, 12 k-points, bands at 6 k-points, spin-polarised): 53 s on 16 vCPUs (Intel Xeon).", "r²SCAN+U+rVV10 single point with independent-particle optics (14 atoms, 90 k-points, 45-point k-mesh for the optics, 159 bands, k·p interpolation between the k-points, spin-polarised): 2.1 min on 16 vCPUs (Intel Xeon).", "r²SCAN+U+rVV10 single point with independent-particle optics (14 atoms, 90 k-points, 1 k-point for the optics, 43 empty bands, spin-polarised): 1.8 min on 16 vCPUs (Intel Xeon).", "Together these used 76 vCPU-minutes."]}}